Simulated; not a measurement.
{"formula": "C16H24CoKO10", "space_group": "R3", "property": "relaxed structure and formation energy", "method": {"name": "r²SCAN+rVV10", "program": "dft", "known_error": "On molecular and organic crystals with hydrogen in our tests, none with a Hubbard U, it put 14 formation energies 0.1 eV per atom below their measured enthalpies, and made volumes 5% too small, on average. Its competing phases and elements may have used any of our builds. Put on one zero, their energies agreed within 0.13 meV per atom in nine of ten, but about one magnetic run in fifty ended in another state."}, "notes": ["The hull is built from a list of measured and predicted phases of these elements, in the same method. Most of those were relaxed by a learned potential and then loosely by DFT, which in a few left the potential's cell as it was.", "In our tests the cohesive energies of 22 transition metals missed by 0.4 eV per atom on average, and a compound carries its elements' errors in proportion.", "The formation energy leaves out zero-point energy, which matters with so much hydrogen.", "The cohesive energy is relative to free atoms, and not to free molecules.", "An organic compound can lie far above the hull and still keep, since its bonds change only over high barriers.", "The groups are judged by their atoms' distances, and leave out bonds to metals.", "A label such as H1 counts that element's sites, in the structure's order.", "Our list of phases has no other structure of this formula, so none was compared.", "In a crystal of molecules, the gap in r²SCAN+rVV10 was typically 35 to 45% narrower than by G₀W₀ in our tests."], "values": {"formation_energy_eV_per_atom": -0.446, "energy_above_hull_meV_per_atom": 235, "cohesive_energy_eV_per_atom": 4.56, "band_gap_eV": 4.61, "gap_is_direct": true, "least_direct_gap_eV": 4.61, "density_g_per_cm3": 1.52, "volume_Å3_per_atom": 10.0, "magnetic_order": "none", "covalent_groups_of_non_metals_per_formula_unit": {"C12H24O6": 1, "CO": 4}, "dimensions_of_bonding": 0, "is_polar": true, "nearest_neighbours_Å": {"H–C": 1.1, "C–O": 1.16, "Co–C": 1.74, "K–O": 2.8}, "neighbours": {"K": "7 O (3 at 2.80, 3 at 2.83 and 1 at 2.84 Å)", "Co": "4 C (3 at 1.74 and 1 at 1.75 Å) [CoC₄ tetrahedron]", "H1, H2, H3, H4, H5, H6, H7 and H8": "1 C at 1.10 Å", "C1 and C4": "1 O at 1.16 Å and 1 Co at 1.74 to 1.75 Å (O–C–Co 180°)", "C2, C3, C5 and C6": "2 H at 1.10 Å (108 to 109° apart), 1 O at 1.42 Å and 1 C at 1.50 Å (O–C–C 108 to 109°)", "O1": "1 C at 1.16 Å and 1 K at 2.84 Å", "O2 and O4": "2 C at 1.42 Å (111 to 112° apart) and 1 K at 2.80 to 2.83 Å", "O3": "1 C at 1.16 Å"}, "shortest_distances_of_other_pairs_Å": {"K–Co": 3.93}, "lowest_mixture_of_other_formulas": [{"formula": "H2O", "space_group": "R-3", "share_of_atoms": 0.447, "formation_energy_eV_per_atom": -1.067, "structure_is_from": "the Materials Project"}, {"formula": "C", "share_of_atoms": 0.264}, {"formula": "CH4", "space_group": "I-43m", "share_of_atoms": 0.168, "formation_energy_eV_per_atom": -0.258, "structure_is_from": "the Materials Project"}, {"formula": "K4(CO3)2·3H2O", "space_group": "C2/c", "share_of_atoms": 0.101, "formation_energy_eV_per_atom": -1.595, "structure_is_from": "the Materials Project"}, {"formula": "Co", "share_of_atoms": 0.019}], "energy_above_that_mixture_meV_per_atom": 235}, "structure": {"cell": {"a": 13.643, "c": 9.674}, "sites": [["K", "3a", 0, 0, 0.009], ["Co", "3a", 0, 0, 0.4154], ["H", "9b", 0.0143, 0.6571, 0.2643], ["H", "9b", 0.0006, 0.7625, 0.8133], ["H", "9b", 0.0257, 0.3485, 0.9976], ["H", "9b", 0.0126, 0.5474, 0.759], ["H", "9b", 0.0596, 0.5083, 0.3247], ["H", "9b", 0.0865, 0.4163, 0.7957], ["H", "9b", 0.1407, 0.3609, 0.5101], ["H", "9b", 0.1759, 0.788, 0.9308], ["C", "3a", 0, 0, 0.596], ["C", "9b", 0.0022, 0.7424, 0.923], ["C", "9b", 0.0265, 0.5474, 0.6474], ["C", "9b", 0.063, 0.9237, 0.3579], ["C", "9b", 0.0743, 0.405, 0.6836], ["C", "9b", 0.146, 0.361, 0.6231], ["O", "3a", 0, 0, 0.7159], ["O", "9b", 0.0717, 0.2277, 0.9534], ["O", "9b", 0.101, 0.5618, 0.9864], ["O", "9b", 0.1723, 0.7398, 0.6653]], "relaxed_in": "r²SCAN+rVV10", "before_relaxation": {"source": "a measured one from the Crystallography Open Database", "space_group": "R3", "cell": {"a": 13.815, "c": 9.92}, "sites": [["K", "3a", 0, 0, 0], ["Co", "3a", 0, 0, 0.4159], ["H", "9b", 0.0017, 0.6489, 0.2715], ["H", "9b", 0.0046, 0.761, 0.8303], ["H", "9b", 0.022, 0.3362, 0.9947], ["H", "9b", 0.0215, 0.5499, 0.7502], ["H", "9b", 0.0459, 0.5018, 0.3192], ["H", "9b", 0.0872, 0.4146, 0.7791], ["H", "9b", 0.1445, 0.3644, 0.522], ["H", "9b", 0.1702, 0.7933, 0.945], ["C", "3a", 0, 0, 0.5957], ["C", "9b", 0.0043, 0.745, 0.9277], ["C", "9b", 0.0304, 0.5484, 0.6513], ["C", "9b", 0.0649, 0.9249, 0.359], ["C", "9b", 0.0768, 0.4064, 0.6801], ["C", "9b", 0.1489, 0.3648, 0.6217], ["O", "3a", 0, 0, 0.711], ["O", "9b", 0.0707, 0.2255, 0.9537], ["O", "9b", 0.1023, 0.5595, 0.9888], ["O", "9b", 0.1744, 0.7386, 0.6636]]}}, "measured": ["Measured at 100 K: a = 13.815 Å and c = 9.920 Å (Schneider et al., Dalton transactions, 2021; COD 7708970). The relaxed volume is 4.9% smaller. In the measured cell, the relaxed fractional coordinates put every atom but H within 0.10 Å of its measured place, and every H within 0.20 Å. A measured place of H is often rough, above all where it was found with X-rays, which hardly see H and put it too near the atom that it is bonded to."], "notes_on_the_results": {"notes": ["DFT reaches this structure both by itself and after a learned potential has taken the relaxation's first steps. No distortion of lower symmetry was looked for, except any that an order of spins or orbitals brings, so the crystal may be unstable against one.", "The strongest bonds, judged by their lengths, form separate KCoH₂₄C₁₆O₁₀ groups, and the shortest contact between those is H–H at 2.14 Å. Between atoms other than H it is C–O at 3.30 Å.", "The formation energy is relative to bcc K, ferromagnetic fcc Co (lower in r²SCAN+rVV10 than its usual form), H₂ molecules, graphite and O₂ molecules.", "No moments survive from a start with parallel spins.", "The band gap is direct, at a point near k = (0.07, 0.07, 0). The valence bands are as high at the zone-boundary point k = (0.5, 0, 0.5), to within 0.01 eV. Here k is in the reciprocal axes of the conventional cell."]}, "run_times": {"relaxation_and_ground_state": ["The learned potential PET-OMat, first guess at the structure, which DFT may not use (52 atoms): 25 s on 4 vCPUs (AMD EPYC).", "r²SCAN+rVV10 single point, 4 runs (52 atoms, 3×3×3 k-mesh, spin-polarised): 14 to 15 s each on 16 vCPUs (AMD EPYC), summing to 58 s.", "r²SCAN+rVV10 relaxation, 5 runs (52 atoms): from 8 s (3×3×3 k-mesh, 2 steps) to 71 s (3×3×3 k-mesh, 12 steps) on 16 vCPUs, summing to 2.2 min.", "r²SCAN+rVV10 single point with band energies, 2 runs (52 atoms, 3×3×3 k-mesh): 19 s (bands at 32 k-points) and 21 s (bands at 48 k-points) on 16 vCPUs (AMD EPYC).", "Together these used 64 vCPU-minutes."]}}